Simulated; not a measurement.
{"formula": "Ba2AuSb", "space_group": "P4/mmm", "property": "band gap", "method": {"name": "HSE06, without phonons or spin–orbit coupling, but for the values that name the coupling", "program": "dft", "known_error": "In our tests HSE06 closed several narrow gaps, of up to 0.3 eV, and an optical one of 0.75 eV. A zero can also be false where the real crystal has a lower symmetry."}, "caution": "The crystal's structure or ground state is in some doubt; see the notes after the results.", "values": {"band_gap_eV": 0.0, "band_gap_with_spin_orbit_eV": 0.0}, "structure": {"cell": {"a": 5.761, "c": 4.165}, "sites": [["Ba", "2e", 0, 0.5, 0.5], ["Au", "1a", 0, 0, 0], ["Sb", "1c", 0.5, 0.5, 0]], "relaxed_in": "r²SCAN+rVV10", "starting_structure": "a calculated one from the Open Quantum Materials Database"}, "ground_state": {"method": "r²SCAN+rVV10", "program": "dft", "energy_above_hull_meV_per_atom": 111, "band_gap_eV": 0.0, "band_gap_with_spin_orbit_eV": 0.0, "magnetic_order": "none"}, "notes_on_the_results": {"notes": ["When HSE06 is made self-consistent with spin–orbit coupling, there is still no gap.", "The remaining notes are on the crystal's structure and ground state.", "Another structure of this formula, one from the Materials Project in space group Fm-3m, lies 98 meV per atom below the crystal."]}, "run_times": {"this_property": ["HSE06 single point with band energies (4 atoms, 175 k-points, bands at 5 k-points): 14 s on 16 vCPUs (Intel Xeon).", "r²SCAN+SOC single point with band energies (4 atoms, 180 k-points, with a search for the band edges over many further k-points): 8 s on 16 vCPUs (Intel Xeon).", "HSE06+SOC single point with band energies (4 atoms, 175 k-points, bands at 2 k-points): 2.2 min on 16 vCPUs (Intel Xeon).", "r²SCAN single point, 2 runs (4 atoms): 5 s (72 k-points) and 18 s (1,408 k-points) on 4 vCPUs (Intel Xeon).", "r²SCAN single point with band energies (4 atoms, 300 k-points, bands at 163 k-points): 16 s on 4 vCPUs (Intel Xeon).", "Together these used 44 vCPU-minutes."]}}